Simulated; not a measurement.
{"material": "amorphous La₅₀Pb₁₉Hf₁₇Bi₁₄ oxide", "nominal_atomic_percent": {"Bi": 5.62, "Hf": 6.83, "La": 20.08, "O": 59.84, "Pb": 7.63}, "how_its_cells_were_made": "The learned potential PET-MAD-S 1.6 cooled 6 melts of about 101 atoms (starting temperature 3600 to 4300 K) at 80 to 95 K/ps, with its pressure corrected to DFT's, to 45% of their starting temperature, and then to 300 K in a few ps. VASP, in r²SCAN+rVV10 without spin, then relaxed each glass's atoms and volume at 0 K. Springs kept the hot anions from pairing. So fast a quench leaves more disorder than a real glass has, and the composition may really crystallise or unmix.", "cell": "Number 1 of 6. One cell's values scatter about the glass's.", "atoms_in_the_cell": {"Bi": 6, "Hf": 7, "La": 20, "O": 61, "Pb": 8}, "structure": {"method": "A learned potential's quench, last relaxed in r²SCAN+rVV10 by our DFT code.", "cubic_cell_side_angstrom": 12.044, "positions_angstrom": {"Bi": [[8.77, 9.93, 8.84], [1.76, 0.45, 11.94], [4.94, 8.06, 4.22], [10.96, 10.54, 11.54], [10.79, 11.3, 6.0], [0.53, 5.14, 10.72]], "Hf": [[2.45, 0.39, 6.78], [9.82, 4.32, 8.29], [2.2, 3.6, 7.7], [8.03, 9.53, 5.23], [9.26, 5.73, 4.94], [10.45, 2.81, 11.83], [1.89, 9.21, 6.12]], "La": [[11.15, 0.2, 2.63], [7.98, 10.33, 1.73], [11.58, 1.37, 8.99], [0.15, 6.23, 7.11], [1.76, 8.19, 0.8], [11.82, 2.7, 5.43], [7.38, 6.82, 7.51], [2.3, 10.81, 3.08], [7.26, 4.12, 10.68], [9.81, 7.16, 11.36], [11.43, 4.75, 2.36], [5.57, 0.05, 4.59], [8.16, 0.57, 10.8], [3.72, 6.67, 8.31], [4.69, 1.51, 9.23], [2.16, 6.15, 4.14], [5.19, 10.14, 7.44], [1.34, 9.42, 9.62], [5.28, 1.42, 1.2], [11.13, 8.51, 3.49]], "O": [[11.02, 5.72, 9.4], [6.45, 1.6, 3.18], [5.41, 5.81, 10.23], [0.31, 0.56, 6.82], [1.45, 8.08, 7.76], [3.63, 8.21, 5.97], [2.27, 2.33, 5.88], [6.45, 11.71, 0.3], [10.83, 9.94, 9.43], [9.01, 7.66, 4.61], [5.3, 3.03, 11.49], [5.33, 5.82, 7.09], [3.15, 10.95, 5.28], [11.08, 2.48, 1.67], [0.89, 11.76, 10.23], [7.5, 5.12, 5.42], [9.12, 9.09, 6.95], [5.54, 8.25, 8.71], [11.16, 4.95, 4.83], [0.54, 6.78, 2.29], [9.34, 0.27, 8.52], [4.2, 12.03, 2.63], [2.91, 8.41, 3.05], [3.73, 0.63, 11.32], [11.89, 8.44, 11.49], [4.55, 5.97, 4.1], [9.32, 8.2, 1.54], [2.69, 7.93, 10.66], [1.33, 4.01, 3.48], [0.41, 10.28, 5.08], [4.48, 0.56, 6.96], [10.48, 0.93, 4.71], [1.23, 0.93, 3.44], [7.83, 6.06, 12.01], [3.88, 3.79, 8.85], [5.58, 11.3, 9.42], [10.65, 4.87, 0.06], [7.11, 11.06, 6.25], [6.98, 1.98, 9.35], [2.39, 10.55, 7.7], [8.99, 0.26, 1.79], [2.25, 5.16, 6.37], [7.98, 4.82, 8.62], [9.71, 3.09, 9.89], [10.52, 0.84, 11.22], [6.46, 8.4, 5.88], [0.14, 3.57, 7.68], [8.87, 10.26, 11.43], [0.75, 7.66, 5.24], [2.23, 10.52, 0.43], [8.4, 2.6, 0.25], [0.3, 3.03, 10.79], [9.61, 10.32, 4.06], [1.73, 5.27, 8.94], [9.8, 5.94, 6.94], [2.28, 1.6, 8.42], [9.82, 2.8, 6.99], [9.21, 5.36, 2.91], [6.74, 10.17, 3.69], [0.08, 10.09, 2.18], [8.3, 7.8, 9.65]], "Pb": [[6.29, 7.72, 10.84], [7.71, 6.72, 2.1], [7.96, 1.5, 7.27], [4.76, 10.54, 11.33], [5.43, 4.39, 5.51], [3.81, 4.54, 11.01], [8.51, 2.33, 2.64], [2.79, 2.44, 3.65]]}}, "density": {"method": "The volume that VASP's r²SCAN+rVV10 gave after the learned potential's quench.", "known_error": "It was 4% from the measured density (root mean square) in 45 oxide glasses and dense films.", "g_per_cm3": 7.52}, "thermal_conductivity": {"method": "Calculated by the harmonic theory of Allen and Feldman, in r²SCAN+rVV10 without spin, by our plane-wave PAW DFT code. That relaxed the cell's atoms again at its volume, to 0.003 eV/Å, and found its force constants by perturbation theory, at 500 eV and Γ. They were interpolated to 4×4×4 wavevectors, with the long-ranged forces of the Born charges. A mode's diffusivity sums its couplings to the others by the heat flux, and we gave that sum's delta function a Gaussian's standard deviation of 0.76 meV, which is four spacings of the lower half of the modes. The modes have Bose–Einstein statistics, and the structure is frozen at every temperature. Anharmonicity, the long free paths of sound waves, any electrons' heat and a film's interfaces are left out.", "known_error": "It usually reads low, and it failed its check on films. For about 55 bulk oxide glasses at room temperature, it gave a median 0.8 of the measured value, and 0.65 to 1.1 for eight in ten. About a quarter of those were measured as diffusivities, which we multiplied by our own heat capacities. For 19 oxide and nitride films the median was 0.8 too, but that range was 0.5 to 1.6, and it predicted the changes between one laboratory's films no better than assuming none. In–Zn and In–Ga–Zn oxides read 0.45 to 0.75, and no oxide of Hf or Zr could be checked. Other temperatures are nearly unchecked, and the cold values can be much lower still, as Si₃N₄'s was at 100 K.", "at_300_k_w_per_m_k": 0.575, "along_x_y_and_z_at_300_k_w_per_m_k": [0.551, 0.613, 0.561], "by_temperature_w_per_m_k": {"100 K": 0.321, "150 K": 0.425, "200 K": 0.496, "250 K": 0.543, "300 K": 0.575, "400 K": 0.612, "500 K": 0.631, "600 K": 0.642}}, "dielectric_response": {"method": "Perturbation theory in r²SCAN+rVV10 by our DFT code, on a shifted 2×2×2 mesh, with the ions' part from the harmonic modes at Γ. One soft mode can dominate that part in a cell.", "known_error": "These weren't themselves checked against measurements. In 356 oxide cells both constants were a median 2% above those of a method in VASP, whose static constant erred by about 25% against measured oxides. That one was 1.6 to 1.8 times too high for five of nine films with much La or Zr, and only 0.4 to 0.6 of the four highest measured constants, those of Nb₂O₅, SrTa₂O₆, LaLuO₃ and a bismuth borate.", "electronic_dielectric_constant": 4.64, "static_dielectric_constant": 22.0, "mean_born_charges_e": {"Bi": 3.65, "Hf": 4.87, "La": 4.18, "O": -2.63, "Pb": 2.64}}, "run_times": ["r²SCAN+rVV10 relaxation, perturbation theory with a field and Allen–Feldman sums in our DFT code (102 atoms): 1,031 s on 16 vCPUs (AMD EPYC)."]}